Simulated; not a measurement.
{"formula": "Cs2PaI6", "space_group": "Fm-3m", "property": "effective masses", "method": {"name": "r²SCAN+rVV10 without spin–orbit coupling or phonons, as the bare bands' conductivity masses, averaged over each edge's carriers at 300 K", "program": "The DFT code and BoltzTraP2 26.3.1"}, "notes": ["The distance to the next band is the least at one k-point, among the states within 0.1 eV of the edge.", "The masses are averaged over magnetic domains.", "The moments are held in their order, which a real crystal may have lost at 300 K. Another order, even of nearly the same energy, can halve or double a heavy mass.", "Values are capped at 50 mₑ. A heavier mass is only rough, and the interpolation's noise can make it far too light.", "In reality an actinide's 5f bands are much changed by spin–orbit coupling and by correlation, which are left out, so the figures for any edge that is made of them are only a rough guide.", "The remaining notes are on the crystal's structure and ground state.", "Few compounds of Pa have been made, so a missing competing phase is likelier than usual.", "A partly filled 5f shell has several states in r²SCAN, and a calculation can end in one that is up to 0.1 eV per atom above the lowest, with another gap and another ranking of the magnetic orders.", "r²SCAN puts the filled 5f levels of protactinium too high and the empty ones too low, so the real gap may be much wider than r²SCAN's, as it was by 1.5 to 2 eV in our tests of three dioxides.", "With spin–orbit coupling a gap in r²SCAN+rVV10 is usually too narrow, so it needn't be nearer the real one than the gap without.", "r²SCAN+rVV10 can choose the wrong magnetic order, or give one to a crystal that really has none."], "caution": "Some of these results are doubtful; see the notes after them.", "structure": {"cell": {"a": 11.873}, "sites": [["Cs", "8c", 0.25, 0.25, 0.25], ["Pa", "4a", 0, 0, 0], ["I", "24e", 0.2544, 0, 0]], "relaxed_in": "r²SCAN+rVV10", "starting_structure": "a calculated one from the Open Quantum Materials Database"}, "values": {"electron_mass_mₑ": 8.2, "electron_density_of_states_mass_mₑ": 11, "effective_density_of_conduction_states_at_300_K_per_cm3": 8.8e+20, "distance_to_the_next_conduction_band_of_its_spin_eV": 0.0, "hole_mass_mₑ": "over 50", "hole_density_of_states_mass_mₑ": 20, "effective_density_of_valence_states_at_300_K_per_cm3": 2.2e+21, "distance_to_the_next_valence_band_of_its_spin_eV": 1.44}, "ground_state": {"method": "r²SCAN+rVV10", "program": "dft", "energy_above_hull_meV_per_atom": 0, "magnetic_order": "antiferromagnetic"}, "notes_on_the_results": {"notes": ["Holes: 11000 mₑ in all directions. Their density-of-states mass, with all bands and valleys, is 19.9 mₑ. At the edge's own wavevector, the next band of its spin lies 1.80 eV lower. Among the states within 0.1 eV of the edge, that vertical distance falls to about 1.44 eV.", "The gap of these bands, 1.14 eV, is well under HSE06's, 3.16, so their edges may be other states than the real ones, or have other shapes.", "The magnetic cell is twice as large as the crystal's primitive cell. That folds the bands, so the next band can be the same one, brought from another wavevector.", "The remaining notes are on the crystal's structure and ground state.", "The ground state's moments on protactinium are the spins alone, without the orbital moments that spin–orbit coupling brings. The real moments on protactinium, and their order, may be quite different, or they may vanish.", "The spins lie 8.4 Å or more apart and hardly couple, so they would be paramagnetic at all but the lowest temperatures.", "The ground state's band edges weren't searched for again with spin–orbit coupling, so its gap with that may be too wide."], "on_the_method": {"known_error": "We have no test on magnets or on bands as narrow as its electrons' and holes', whose masses depend strongly on the functional, and whose real carriers often hop as small polarons."}}, "run_times": {"this_property": ["r²SCAN+rVV10 single point with band energies, 6 runs (18 atoms, 64 k-points, spin-polarised): from 12 s (bands at 2 k-points) to 4.6 min (bands at 320 k-points) on 16 vCPUs, summing to 13 min.", "BoltzTraP2, band interpolation and Boltzmann transport (18 atoms, 12 bands, 236 irreducible k-points): 4 s on 4 vCPUs (AMD EPYC).", "Together these used 3.6 vCPU-hours."]}}